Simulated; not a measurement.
{"formula": "Nb3Ir4Ga", "space_group": "P4/mmm", "property": "plasma frequency and Fermi velocity", "method": {"name": "r²SCAN", "program": "The DFT code and BoltzTraP2 26.3.1", "known_error": "In our tests on 28 metals, its plasma frequencies missed the measured ones by 13% in the median and were mostly too high, most of all in the magnets Fe and FeSn, at 1.7 and 2.6 times the measured."}, "notes": ["BoltzTraP2 interpolated the bands from 180 irreducible k-points. The sums over the Fermi surface are at 300 K, without spin–orbit coupling. The plasma frequency is Drude's, unscreened. All electrons are taken to have one mean free path λ, which isn't calculated. Correlations that make electrons heavier are left out."], "structure": {"cell": {"a": 2.88, "c": 14.783}, "sites": [["Nb", "1a", 0, 0, 0], ["Nb", "2g", 0, 0, 0.2602], ["Ir", "2h", 0.5, 0.5, 0.1292], ["Ir", "2h", 0.5, 0.5, 0.3895], ["Ga", "1b", 0, 0, 0.5]], "relaxed_in": "r²SCAN", "starting_structure": "a calculated one from the Alexandria database"}, "values": {"plasma_frequency_eV": 6.45, "rms_fermi_velocity_1e5_m_per_s": 6.19, "resistivity_times_mean_free_path_1e-16_ohm_m2": 8.05, "lowest_plasma_frequency_eV": 5.09, "highest_plasma_frequency_eV": 7.03, "resistivity_times_mean_free_path_along_best_axis_1e-16_ohm_m2": 6.67, "resistivity_times_mean_free_path_along_worst_axis_1e-16_ohm_m2": 13.8}, "ground_state": {"method": "r²SCAN", "program": "dft", "energy_above_hull_meV_per_atom": 35, "magnetic_order": "none"}, "notes_on_the_results": {"notes": ["The plasma frequency is 7.03 eV in the ab plane and 5.09 along c, with a root mean square of 6.45. On their own k-mesh, these sums have 0.64 states per eV and atom at the Fermi level.", "The resistivity times λ is 6.67 × 10⁻¹⁶ Ω m² in the ab plane and 13.8 along c, with a harmonic mean of 8.05."]}, "run_times": {"this_property": ["r²SCAN single point with band energies, 2 runs (8 atoms, 392 k-points): 15 s (bands at 77 k-points) and 18 s (bands at 180 k-points) on 4 vCPUs (AMD EPYC).", "r²SCAN single point with band energies (8 atoms, 392 k-points, bands at 320 k-points): 16 s on 16 vCPUs (AMD EPYC).", "BoltzTraP2, band interpolation and Boltzmann transport, 2 runs (8 atoms, 12 bands): 18 s (77 irreducible k-points) and 18 s (180 irreducible k-points) on 4 vCPUs (AMD EPYC).", "Together these used 8.9 vCPU-minutes."]}}